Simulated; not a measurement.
{"fragment": "N2H4", "formula": "H4N2", "covered_by": "Me-amd*, 4 in the cell, or 2.5 a nm²", "abbreviations": {"Me-amd": "N,N'-dimethylacetamidinate, C4H9N2"}, "face": "Ir(111)", "about": "Part of a network of reactions for the thermal atomic layer deposition of Ir on itself. The slab was cut from the crystal at rev-vdW-DF2's lattice (a = 3.859 Å), and is 11.1 Å thick, with its lowest 67% of atoms held. In rev-vdW-DF2's tests of this slab with Cl, CO and an adatom, a finer k-mesh than the energies' moved an energy of adsorption by up to 0.02 eV (1.0%), a wider cell (where the site was the same) by 0.05 eV (2.3%), and more held layers by 0.06 eV (2.9%), where the percentages are of those energies' mean size.", "method": "Plane-wave PAW DFT in our DFT code. rev-vdW-DF2 made the structures and vibrations, from starts that learned potentials proposed, and r²SCAN+rVV10, optB88-vdW and RPBE are single points on those structures. optB88-vdW is close kin to rev-vdW-DF2, so their agreement shows little. RPBE has no dispersion, so it binds large fragments too weakly, to the slab and to each other. A star marks what is adsorbed. Energies are electronic, with no zero-point energy unless they say so. PET-MAD ran with D3 dispersion. The slab is Ir150, with its lowest 100 atoms held, in a cell of 1.61 nm² by 30 Å, with a dipole correction. Its k-mesh is 2×2 shifted for structures and 3×3 shifted for energies, which are extrapolated from a Gaussian smearing of 0.2 eV. Each energy had a search for lower electronic states. rev-vdW-DF2's also tested for a magnet, and the other methods have spin only where it found one. In a bond or a structure the slab's atoms are marked (s) and the layer's (l), and z is from the slab's highest atom under the layer alone. Atoms count as bonded within 1.22 times the sum of their covalent radii plus 0.1 Å, and hollows of different stacking aren't told apart. Wavenumbers are with the slab held still, so by the reduced mass the stretch of a bond to one of its atoms is too low, by up to about half where that atom is much the lighter. The layer is held still too, so the stretch of a heavy atom's bond to one of its light atoms can be several times too low. The layer's copies are spectators, and whatever the equation names is added to them. Every structure has that same count, which stay whole on the slab but are arranged anew, and its energy is taken against the layer alone, as its own search arranged it, which needn't be the lowest way. What is added can squeeze the spectators into the rest of a small cell, which can cost more than on a wide face at this coverage. Only a metal atom that is added, bare or in a complex, may bond to spectators, and not if one of its ligands is their like. Any other bond to one counts as another species, and so as another step. Whether such a layer would form, or last at a process's temperature, isn't tested here.", "the_layer_alone_in_rev-vdW-DF2": {"copies_by_their_bonds": {"N to 1 Ir (×2)": 4}}, "known_errors": ["Against 9 binding energies of H, O and small molecules on Ru, Rh and Ir, derived from measurements, the mean absolute error was 0.33 eV (29% of the mean size) in rev-vdW-DF2, 0.49 (43%) in r²SCAN+rVV10, 0.33 (29%) in optB88-vdW and 0.29 (25%) in RPBE. In rev-vdW-DF2, all of them were too strong. RPBE's error is mostly that of NH₃ and two alkanes, which it binds too weakly or not at all. In rev-vdW-DF2, 7 differences between them of over 0.2 eV (0.61 on average) were 25% off, and 100% had the right sign. So rev-vdW-DF2 missed our pass mark (0.2 eV and 25%, with differences under 50% off and 85% right in sign). Trends between faces are barely tested. No measured case had a halogen, a precursor or a large ligand, or was on Mo or a compound.", "That check is of clean faces. Among spectators only two values were checked, water's binding among O on Ru and CO's barrier to burning among O on Rh (with 0.44 of a layer, against the measured 0.5), and the mean absolute error was 0.18 eV (20% of the mean size) in rev-vdW-DF2, 0.33 (37%) in r²SCAN+rVV10, 0.18 (21%) in optB88-vdW and 0.27 (30%) in RPBE. These are too few for a pass.", "A lower arrangement may exist. A fragment that is no step's reactant has seldom had such a start.", "Of 161 random states and tops on covered faces, a search twice as long from another seed found one lower by over 0.1 eV for 29 (18%), by 1.12 eV at most, and only a higher one for 25. It found one for 1 of the 2 that had none.", "In 14 random cases with no spin in the narrower cells, VASP's r²SCAN+rVV10 gave the saddles' heights over their two ends within 0.008 eV of this program's on average (1.0% of their mean size), and 0.04 eV at worst."], "search": "The learned potential PET-MAD relaxed 73 starts, and then 32 changes to the lowest. Another learned potential relaxed the lowest again. DFT relaxed 4 of the proposed structures.", "reaction": "N2H4(g) → N2H4*", "its_energy_eV": {"covered": {"rev-vdW-DF2": -1.28, "r²SCAN+rVV10": -1.46, "optB88-vdW": -1.31, "RPBE": -0.35, "range": "1.11 eV, 101% of their mean size (0.18 eV without RPBE)", "signs": "agree"}, "clean": {"rev-vdW-DF2": -1.73, "r²SCAN+rVV10": -1.99, "optB88-vdW": -1.65, "RPBE": -0.74}}, "rise_from_the_clean_face_eV": {"rev-vdW-DF2": 0.45, "r²SCAN+rVV10": 0.53, "optB88-vdW": 0.34, "RPBE": 0.39, "range": "0.19 eV, 44% of their mean size (0.19 eV without RPBE)", "signs": "agree"}, "in_rev-vdW-DF2": {"bonded": "N to 1 Ir", "bonded_on_the_clean_face": "N to 1 Ir (×2)", "bonds_to_the_slab_Å": {"N4–Ir(s)": [2.13]}, "own_bonds_Å": {"N1–H2": 1.03, "N1–H3": 1.04, "N1–N4": 1.46, "N4–H5": 1.03, "N4–H6": 1.03}, "bader_charge_e": 0.17, "bader_charges_e": {"N1": -0.66, "H2": 0.35, "H3": 0.35, "N4": -0.66, "H5": 0.38, "H6": 0.41}, "work_function_eV": {"the_layer_alone": 3.1, "with_it": 3.03}, "wavenumbers_cm-1": "87 111 221 248 298 445 668 903 1100 1107 1197 1411 1550 1590 3191 3236 3255 3317", "to_the_nearest_spectators_Å": ["H6–N(l) 2.03", "H3–C(l) 2.86", "H5–H(l) 3.25"], "structure_Å": "N1 0.00 0.00 2.85; H2 0.72 -0.64 2.47; H3 0.30 0.91 2.45; N4 -1.18 -0.33 2.07; H5 -1.88 0.41 2.24; H6 -1.58 -1.22 2.43; Ir(s) -1.08 -0.52 -0.05; N(l) -2.24 -3.11 2.07; C(l) 2.31 2.93 2.70; H(l) -4.98 0.07 3.15"}, "notes": ["Some of the clean face's values are from a cell of another width."], "run_times": ["a search for a fragment's layers with the learned potential PET-MAD (270 atoms): 10,262 s on 16 vCPUs (AMD EPYC).", "anneals by molecular dynamics, and relaxations with a learned potential, and not DFT (210 atoms): 48 s on one shared H100.", "relaxations with a learned potential, and not DFT, 2 runs (210 to 216 atoms): 1 to 2 s each on one shared H100.", "rev-vdW-DF2 relaxation of a slab in our DFT code, 8 runs (210 to 216 atoms): 378 to 1,181 s each on 16 vCPUs (AMD EPYC, Intel Xeon).", "rev-vdW-DF2 single point on a slab in our DFT code, with a search for lower electronic states, 2 runs (210 to 216 atoms): 800 to 1,086 s each on 32 vCPUs (AMD EPYC, Intel Xeon).", "a search for a fragment's poses with the learned potential PET-MAD (156 atoms): 227 s on 16 vCPUs (AMD EPYC).", "a search for a fragment's poses among spectators with the learned potential PET-MAD (216 atoms): 1,384 s on 16 vCPUs (AMD EPYC).", "r²SCAN+rVV10 single point on a slab in our DFT code, with a search for lower electronic states, 2 runs (210 to 216 atoms): 484 to 612 s each on 32 vCPUs (AMD EPYC, Intel Xeon).", "optB88-vdW single point on a slab in our DFT code, with a search for lower electronic states, 2 runs (210 to 216 atoms): 194 to 201 s each on 32 vCPUs (Intel Xeon).", "RPBE single point on a slab in our DFT code, with a search for lower electronic states, 2 runs (210 to 216 atoms): 158 to 217 s each on 32 vCPUs (AMD EPYC, Intel Xeon).", "rev-vdW-DF2 single point on a slab in our DFT code, with a search for lower electronic states (210 atoms): 254 s on 16 vCPUs (Intel Xeon).", "rev-vdW-DF2 force constants of an adsorbate by finite differences in our DFT code (216 atoms): 1,944 s on 16 vCPUs (AMD EPYC)."]}